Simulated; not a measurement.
{"formula": "ScPd4Cu", "space_group": "Cmmm", "property": "electric field gradients and quadrupole couplings", "method": {"name": "r²SCAN", "program": "our DFT code", "known_error": "In our tests on 74 crystals, 83 quadrupole couplings of various elements lay typically 10% from the measured ones, and within 25% four times in five, though small ones can be far off."}, "notes": ["The gradients are for atoms at rest. Vzz is the tensor's principal value of largest size. A coupling is the size of eQVzz/h, for the isotope's tabulated quadrupole moment Q (Stone, IAEA, INDC(NDS)-0833, 2021). A site's number counts its element's sites in the structure's order."], "caution": "Some of these results are doubtful; see the notes after them.", "structure": {"cell": {"a": 4.018, "b": 11.186, "c": 3.995}, "sites": [["Sc", "2a", 0, 0, 0], ["Pd", "4i", 0, 0.3406, 0], ["Pd", "4j", 0, 0.1622, 0.5], ["Cu", "2c", 0.5, 0, 0.5]], "relaxed_in": "r²SCAN", "starting_structure": "a calculated one from the Alexandria database"}, "values": {"sites": {"Sc": {"Vzz_1e21_V_per_m2": -0.37, "asymmetry": 0.98, "isotope": "45Sc", "quadrupole_coupling_size_MHz": 1.98, "highest_NQR_line_MHz": 0.381}, "Pd1": {"Vzz_1e21_V_per_m2": -5.13, "asymmetry": 0.55, "isotope": "105Pd", "quadrupole_coupling_size_MHz": 81.9, "highest_NQR_line_MHz": 23.3}, "Pd2": {"Vzz_1e21_V_per_m2": -6.0, "asymmetry": 0.14, "isotope": "105Pd", "quadrupole_coupling_size_MHz": 95.7, "highest_NQR_line_MHz": 28.6}, "Cu": {"Vzz_1e21_V_per_m2": -3.25, "asymmetry": 0.11, "Vzz_axis": "along b", "isotope": "63Cu", "quadrupole_coupling_size_MHz": 17.3, "highest_NQR_line_MHz": 8.66}}}, "ground_state": {"method": "r²SCAN", "program": "our DFT code", "energy_above_hull_meV_per_atom": 59, "magnetic_order": "none"}, "notes_on_the_results": {"notes": ["By Löwdin's projections, Cu's d orbitals hold 9.74 electrons, and dxy + dx²−y² − (dxz + dyz)/2 − dz² is −0.02, with z along the axis of Vzz. These counts move charge from anions to cations, so they compare only between sites with like neighbours, and to about 0.03 electron. A positive imbalance makes Vzz more positive, but uneven p orbitals, which aren't counted, often outweigh it.", "The gradient at Pd1 and Pd2 is what is left of large parts that cancel. In our repeats of gradients over 0.3 × 10²¹ V/m² that passed our other checks, our DFT code's and VASP's sizes differed by over a quarter at 3 of 36 sites of Pd and 12 of 55 of Pt.", "At Sc, Pd1 and Pd2, a coarser mesh of k-points may change the gradient by up to a quarter, or by 0.04 × 10²¹ V/m² where it is small.", "Where the asymmetry is near 1, Vzz's sign and axis say little."]}, "run_times": {"this_property": ["Our DFT code, r²SCAN single point with electric field gradients (6 atoms, 4,500 k-points): 25 s on 16 vCPUs (AMD EPYC).", "Our DFT code, r²SCAN single point with electric field gradients (6 atoms, 2,112 k-points): 41 s on 4 vCPUs (AMD EPYC).", "Our DFT code, r²SCAN single point (6 atoms, 972 k-points): 30 s on 4 vCPUs (AMD EPYC).", "Together these used 11 vCPU-minutes."]}}